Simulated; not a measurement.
{"formula": "Ti3Mn4P4", "space_group": "Immm", "property": "magnetic moments under pressure", "method": {"name": "r²SCAN, from cells of slightly less and more volume with the shape and atoms relaxed, at 0 K", "program": "dft", "known_error": "In our tests of r²SCAN on three strongly magnetic metals, the net moment's fall with pressure was within 12% of the measured one in two of them, but three times too small in YFe₂, and in 29 crystals whose d ln m/d ln V was 1 or more, another meta-GGA found no magnetic order in half, and typically differed by a factor of two in the rest."}, "notes": ["r²SCAN can give V, Cr or Mn moments that are too large, or that the real metal lacks, and may then make it far too soft. In one test, on ten metals in which a third or more of the atoms were of those elements and had at least 1 μB, three bulk moduli were 24 to 43% below the measured ones, and the rest within 18%.", "The remaining notes are on the crystal's structure and ground state.", "r²SCAN can give a metal moments that are too large, or that the real one lacks, and can choose the wrong order."], "values": {"log_moment_slope_with_log_volume": 2.55, "hydrostatic_bulk_modulus_GPa": 126}, "structure": {"cell": {"a": 3.455, "b": 6.79, "c": 12.269}, "sites": [["Ti", "2a", 0, 0, 0], ["Ti", "4j", 0.5, 0, 0.3867], ["Mn", "8l", 0, 0.3017, 0.3261], ["P", "4h", 0, 0.204, 0.5], ["P", "4i", 0, 0, 0.2275]], "relaxed_in": "r²SCAN", "starting_structure": "a calculated one from the Alexandria database"}, "ground_state": {"method": "r²SCAN", "program": "dft", "energy_above_hull_meV_per_atom": 84, "magnetic_order": "antiferromagnetic"}, "notes_on_the_results": {"notes": ["With 2% less and more volume (steps of 0.02 in ln V), and the shape and atoms relaxed, in the same magnetic order, the pressure changes by +2.68 and −2.38 GPa, which is a bulk modulus of 126 GPa. Each 1% of volume changes a by 0.24%, b by 0.39% and c by 0.37%.", "The integral of the spin density's size, which is 1.05 μB per atom, changes by −5.19% when squeezed and by +5.03% when stretched, so d ln m/d ln V is 2.55."]}, "run_times": {"this_property": ["r²SCAN relaxation in a fixed cell, 6 runs (11 atoms, 648 k-points, spin-polarised): from 37 s (1 step) to 70 s (3 steps) on 16 vCPUs (Intel Xeon), summing to 6.1 min."]}}